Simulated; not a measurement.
{"formula": "Ba6PtCu", "space_group": "R-3", "property": "magnetic ground state among collinear orders", "method": {"name": "r²SCAN", "program": "dft", "known_error": "On metals with no moment on V to Ni or in an f shell in our tests, it told rightly whether a magnet has a net moment or is an antiferromagnet in 4 of 7, gave moments to 7 of 18 that have no magnetic order, and made weak magnets' moments several times too large. Its competing phases and elements may have used any of our builds. Put on one zero, their energies agreed within 0.13 meV per atom in nine of ten, but about one magnetic run in fifty ended in another state."}, "notes": ["The moments are spins alone, and a site's is that within a sphere whose radius is about 0.4 of its atom's shortest bond.", "The values with spin–orbit coupling rest on a further run, with no atom moved and the spins started along c. All the others leave it out.", "r²SCAN can give a metal moments that are too large, or that the real one lacks, and can choose the wrong order."], "caution": "Some of these results are doubtful; see the notes after them.", "values": {"magnetic_order": "ferromagnetic", "kind_of_order_is_decided_in_this_method": false, "net_moment_μB_per_formula_unit": 0.49, "magnetisation_T": 0.014, "site_moments_μB": {"Cu": -0.03}, "spin_polarisation_at_fermi_level_percent": -8, "with_spin_orbit": {"net_spin_moment_μB_per_formula_unit": 0.61}, "without_it_on_the_same_k_points": {"net_spin_moment_μB_per_formula_unit": 0.58}, "list_of_orders": [{"order": "parallel spins", "energy_meV_per_magnetic_atom": 0}, {"order": "no moments", "energy_meV_per_magnetic_atom": 43}]}, "structure": {"cell": {"a": 7.942, "c": 22.65}, "sites": [["Ba", "18f", 0.0079, 0.325, 0.0813], ["Pt", "3a", 0, 0, 0], ["Cu", "3b", 0, 0, 0.5]], "relaxed_in": "r²SCAN", "starting_structure": "a calculated one from the Alexandria database"}, "ground_state": {"method": "r²SCAN", "program": "dft", "energy_above_hull_meV_per_atom": null}, "notes_on_the_results": {"notes": ["A first run with spin–orbit coupling lost most or all of the spin moments, or their order. So the values with the coupling are from a repeat by direct minimisation, which ended with a free energy 4.3 meV per atom lower. The first runs, with the coupling and without it, were on the DFT code, and the repeats on 0.2.0.", "By their coarse meshes of k-points, the list's energies can be several meV off.", "The polarisation is averaged over about 0.1 eV, and is negative since it favours the minority spin.", "The magnetic order is undecided, since no order with opposed spins was tried. The values are for parallel spins.", "This is the lowest state found from two collinear starts. The list's distances and energies, per Cu, are from rougher runs with fewer k-points, on the structure relaxed from parallel spins. With the two compared states relaxed and with the full k-points, the best other state lies 41 meV per Cu higher. Most of the moment lies outside the spheres of the atoms that count as magnetic, so these energies aren't couplings between those atoms' spins."]}}